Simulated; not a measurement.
{"material": "amorphous TiZrO₄ on Ge", "family": "amorphous insulators on silicon, germanium and other cubic channels", "design": {"channel": "Ge", "host": "Ti", "guest": "Zr", "share": 0.5, "nitrogen": 0}, "what": "band alignment of amorphous TiZrO₄ and Ge(001), as the mean of 10 stacks", "method": "A stack is periodic, with two abrupt interfaces on Ge(001), and has no native oxide, interlayer, hydrogen or fixed charge. The insulator has just enough extra anions to take the electrons of the faces' cut bonds. The insulator was melted and quenched between the faces by the learned potential PET-MAD, with every mass set to 25 u, under restraints that keep the channel whole, its back bonds free of anions, the anions apart and the film unpolarised. Then r²SCAN relaxed it for up to about eight steps at one k-point, with the channel's inner planes held, and lined up the two sides by the potentials at their atoms. The insulator's edges are medians over 6 cells of the glass alone, which PET-MAD quenched and r²SCAN relaxed. They are from PBE0 with 1/ε∞ of exact exchange, in one snapshot of PET-MAD's zero-point and 300 K vibrations. The channel's edges are HSE06's at r²SCAN's lattice, with the valence edge raised as spin–orbit coupling raises r²SCAN's. The code is our DFT code, but for the channel's lattice and spin–orbit shift and the glass's ε∞, which are VASP's. The optical permittivity is from r²SCAN in VASP.", "check_against_measurements": {"summary": "This method failed its check, against internal photoemission from one group on 12 channels and photoemission from seven groups on silicon. Between channels, a change in the insulator's conduction edge over the channel's valence edge was 0.68 eV off (root mean square), where 0.5 was allowed and predicting no change gives 0.70. A change of insulator was 0.69 eV off for electrons, against 0.64, and 0.87 for holes, against 0.92. Without silica, both were about twice as far off as predicting no change. Against internal photoemission, the conduction edges of insulators other than silica lay 0.5 eV too low on silicon, on average, and 0.5 eV too high on germanium. Barriers for holes were 0.7 eV too high on average, and Al₂O₃'s and HfO₂'s on silicon 0.9 to 2.3 eV too high. Nine of the alloy channels weren't compared, SiGe among them. The channel's gap, which the barrier for electrons subtracts, is unchecked, as are the density, the permittivity and the bonds.", "properties": {}}, "caveats": ["The potential feels no long-range field, and it sets where the ions near the interface end up, and so the interface's dipole. Melting eight pairs again in r²SCAN moved their mean barriers by up to 0.7 eV, and the standard errors leave that out.", "A stack has a gap if r²SCAN gives it over 0.3 eV at its one k-point. The others are averaged in, and the mean is unsound if they are the majority.", "By our own rule, a cell is partly crystallised if its cations' strongest Bragg peak is over half a perfect crystal's. Glassy ones have 0.15 to 0.4 of it, and some lie between.", "The hybrid's gaps of these glasses can miss those of real films by about 2 eV either way. Silica's is 9.9 eV against a measured 8.9 (Afanas'ev and Stesmans, 2000)."], "percent_of_stacks_with_a_gap": 100.0, "channel_gap_ev": 0.618, "values": {"electron_barrier_ev": 1.572, "hole_barrier_ev": 2.846, "insulator_gap_ev": 5.036, "density_g_cm3": 4.289, "optical_permittivity": 4.565}, "standard_errors_of_sampling": {"electron_barrier_ev": 0.111, "hole_barrier_ev": 0.116, "insulator_gap_ev": 0.093, "density_g_cm3": 0.051, "optical_permittivity": 0.06}, "standard_deviation_between_stacks_ev": 0.304, "with_the_glass_edges_from": {"r2scan": {"electron_barrier_ev": 0.814, "hole_barrier_ev": 2.113}, "hse06": {"electron_barrier_ev": 1.301, "hole_barrier_ev": 2.795}, "dielectric_dependent_pbe0_at_rest": {"electron_barrier_ev": 1.536, "hole_barrier_ev": 2.996}}, "partly_crystallised_but_counted_with_the_rest": {"stacks": "0 of 10", "cells_of_the_glass": "0 of 6"}, "definitions": "The barrier for holes is the channel's valence edge less the insulator's, and that for electrons is the insulator's conduction edge less the channel's. By our own rule, the glass's valence edge passes over one filled level for every 20 anions, which in oxides usually puts it 0.2 to 0.7 eV under the highest, and with nitrogen can put it further. Its conduction edge passes over up to as many empty levels that are spread over fewer than ten atoms.", "run_times": ["r²SCAN and HSE06 on the channel's crystal in our DFT code (8 atoms): 44 s on 16 vCPUs (Intel Xeon).", "melt, quench and vibrations of the glass with PET-MAD, 6 runs (102 atoms): 2,194 to 2,391 s each on 4 vCPUs (AMD EPYC).", "r²SCAN relaxation of the glass in our DFT code, 6 runs (102 atoms): 197 to 499 s each on 16 vCPUs (AMD EPYC, Intel Xeon).", "levels of the glass in our DFT code, once with HSE06 and twice with dielectric-dependent PBE0, 6 runs (102 atoms): 235 to 351 s each on 16 vCPUs (AMD EPYC, Intel Xeon).", "melt and quench of the insulator on the channel with PET-MAD, 10 runs (230 atoms): 621 to 3,960 s each on 16 vCPUs (AMD EPYC, Intel Xeon).", "r²SCAN relaxation of the stack in our DFT code, 10 runs (230 atoms): 264 to 500 s each on 16 vCPUs (AMD EPYC, Intel Xeon)."]}